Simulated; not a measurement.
{"title": "HF breaking the Si–Ge dimer bond of (*Ge)₂(*GeF)SiF, on Si(100)-(2×1), with one F on each dimer atom", "sort": "cleavage of a dimer bond", "process": "chemical etching, by neutral molecules or atoms in a vacuum, with no ions, light or solvent", "equation": "(*Ge)₂(*GeF)SiF + HF(g) → (*Ge)₂SiF₂ + *GeHF", "notation": "A star marks an atom that is bound to the rest of the solid, a dot a dangling bond, and (g) one molecule or atom in the gas.", "surface": "Si(100)-(2×1), with one F on each dimer atom. Ge took the place of three of the Si atoms that bind the reacting atom to the solid.", "molecules": ["HF, hydrogen fluoride"], "series": [{"series": "A molecule breaks one of a surface atom's bonds (the proton's relay: none; the surface: Si(100)-(2×1), with one F on each dimer atom; the site: 1; the bond: to *GeF (a dimer bond); the atom's end groups: F; the atom's bonds to the solid: 3; the atom's replaced neighbours: 3 Ge)", "what_changes": "the etchant", "here": "HF"}, {"series": "A molecule breaks one of a surface atom's bonds (the etchant: HF; the proton's relay: none; the surface: Si(100)-(2×1), with one F on each dimer atom; the site: 1; the atom's end groups: F; the atom's bonds to the solid: 3; the atom's replaced neighbours: 3 Ge; the kind of bond: one to the solid)", "what_changes": "the bond", "here": "to *GeF (a dimer bond)"}, {"series": "A molecule breaks one of a surface atom's bonds (the etchant: HF; the proton's relay: none; the surface: Si(100)-(2×1), with one F on each dimer atom; the site: 1; the atom's end groups: F; the atom's bonds to the solid: 3; the kind of bond: one to the solid)", "what_changes": "the atom's replaced neighbours, and where an atom has unlike bonds the one that breaks", "here": "3 Ge, bond to *GeF (a dimer bond)"}, {"series": "A molecule breaks one of a surface atom's bonds (the etchant: HF; the proton's relay: none; the surface: Si(100)-(2×1), with one F on each dimer atom; the site: 1; the atom's end groups at first: F; the atom's replaced neighbours: 3 Ge; the kind of bond: one to the solid; the earlier steps' gas: F₂)", "what_changes": "the number of earlier steps on that atom, and where an atom has unlike bonds the one that breaks", "here": "0, (*Ge)₂(*GeF)SiF, bond to *GeF (a dimer bond)"}, {"series": "A molecule breaks one of a surface atom's bonds (the etchant: HX; the proton's relay: none; the surface: Si(100)-(2×1), with one X on each dimer atom; the site: 1; the bond: to *GeX (a dimer bond); the atom's end groups: X; the atom's bonds to the solid: 3; the atom's replaced neighbours: 3 Ge)", "what_changes": "the halogen X", "here": "F"}], "method": {"slab": "The slab was cut from the bulk crystal, with 7 atomic layers and an H-capped back. The lowest 2 layers and their H are held. For this record DFT relaxed all but the 32 held atoms of the slab's 80 (Ge₃Si₅₃H₁₆F₈), in a periodic cell of 10.87 by 10.87 Å at 90° (1.18 nm²) that is 25 Å high.", "dft": "Plane-wave PAW DFT, with a cutoff of 570 eV (around which the plane waves fade out), a 2×2 mesh of k-points shifted from Γ by 0.5 and 0.5 of a step, Gaussian smearing of 0.01 eV and a dipole correction. Each gas is one molecule in a box, at the same cutoff. Structures were converged on r²SCAN+rVV10's own forces, to 0.03 eV/Å unless a doubt says otherwise, by our optimiser, in which a learned potential only chooses the next point. Each energy is then a single point with a search for lower electronic states, magnetic ones included. The values in HSE06-D3(BJ), rev-vdW-DF2, RPBE and ωB97M-V are such single points on r²SCAN+rVV10's structures, and not those methods' own minima or saddles. RPBE has no dispersion term, so can put a state that dispersion binds, as it does a large adsorbed molecule, far too high.", "search": "Paths were searched with the potential PET-MAD (PET-MAD-S 1.6, learned from r²SCAN without spin), with D3(BJ) added. From 1 choice of reacting atoms it relaxed 97 poses with the bonds half made, tried to climb from 4 of them to saddles, and drove the bonds from 10 other starts, and found 3 paths, repeats included. 2 of the lowest paths were then tried in DFT. Each saddle has a negative curvature in DFT, and was followed down on both sides. A lower path, or another reaction altogether, may exist. Any barrier between the gas and the path's start wasn't searched for in DFT. Beside those counts, a second search from 22 new starts, with another learned potential, offered DFT one further path. The lowest product was also sought by a second search, from new starts. ", "zero_point_terms": "They are harmonic, from the vibrations of 10 atoms at and around the reacting bonds, with all the others held.", "warnings": "The optimiser's points go through the program's interface for dynamics, which can warn of a trajectory's energy whenever the search jumps to an unrelated structure. A real change of electronic state at a given structure shows against its single point, and is then listed as a doubt."}, "known_errors": ["Where 17 saddles from the same search were set against experiments, mostly for small molecules on silicon and metals, r²SCAN+rVV10's energy from the gas was off by 0.38 eV on average (70% of their mean size), and too low in 16. Against seven measured activation energies of eliminations from silanes, halodisilanes and germanes in the gas, r²SCAN+rVV10 with zero-point terms was off by 0.18 eV on average (8%), and missed our mark on the changes between like reactions (0.28 eV off, or about 100% of their mean size). On those molecules ωB97M-V (7%) and CCSD(T) (5%) met our marks. The highest step of one atom's removal didn't predict the measured activation energies of eight whole etches of Si and SiO₂, and missed our mark. Three of those, all by halogens or their atoms, had a stage for which no path to a stable product was found, and the other five were off by 0.8 eV on average (about 80%).", "In a random 44 steps with a whole barrier, a harder search from another seed moved that by a mean 0.04 eV (3%), and lowered no highest saddle by over 0.05 eV, but in two it found only a barrier 0.3 or 0.5 eV (5 or 48%) higher. Of eight with a partial or stray path, it lowered one by 1.05 eV (75% of those barriers' mean). Of 11 with no barrier, it gave a saddle in one. ", "Energies are electronic ones, extrapolated to no smearing, with no zero-point, thermal or entropy terms and no spin–orbit coupling. They hold for this slab and coverage, and the slab's size wasn't varied for this case."], "reacting_bonds": {"mechanism_searched": "The reacting Si atom gains F, and the Ge atom from which it parts gains H.", "site_and_mechanism": "directly", "bonds_to_form": ["Si49–F81", "Ge52–H82"], "bonds_to_break": ["F81–H82", "Si49–Ge52"]}, "outcome": "Two saddles were found on the path. On the way other bonds change, and later change back (in intermediate 1, F76–H82 formed). A proton is held on the way by the surface's own F, so the surface helps this path as a base or a relay would. The Si–Ge bond parts before saddle 2, as the proton makes a new HF with a Ge atom's F. That saddle, which sets the barrier, is this HF's splitting on Ge. Relaxed again in r²SCAN+rVV10, intermediate 2 falls by another 0.06 eV, and the chain of points that leads to it ends there. ", "values": [{"quantity": "barrier", "definition": "The energy of saddle 2 less that of the path's start. It's the path's largest rise from a minimum to a later saddle.", "eV": {"r²SCAN+rVV10": 0.97, "HSE06-D3(BJ)": 1.19, "rev-vdW-DF2": 0.84, "RPBE": 1.13, "ωB97M-V": 1.04}, "agreement": "The slab's 4 methods with dispersion span 0.35 eV, or 36% of r²SCAN+rVV10's value.", "zero_point_term_to_add_eV": {"r²SCAN+rVV10": -0.15}}, {"quantity": "saddle's energy from the gas", "definition": "The energy of saddle 2 less that of the reactants apart. It's negative where the saddle lies below the gas's level.", "eV": {"r²SCAN+rVV10": 0.49, "HSE06-D3(BJ)": 0.84, "rev-vdW-DF2": 0.46, "RPBE": 1.09, "ωB97M-V": 0.59}, "agreement": "The slab's 4 methods with dispersion agree on the sign, and span 0.38 eV, or 78% of r²SCAN+rVV10's value. RPBE, without dispersion, has the same sign as r²SCAN+rVV10.", "zero_point_term_to_add_eV": {"r²SCAN+rVV10": -0.07}}, {"quantity": "reverse barrier", "definition": "The energy of saddle 2 less that of the path's end. It's the largest such rise on the way back from the path's end.", "eV": {"r²SCAN+rVV10": 2.17, "HSE06-D3(BJ)": 2.24, "rev-vdW-DF2": 1.91, "RPBE": 1.94, "ωB97M-V": 2.33}, "agreement": "The slab's 4 methods with dispersion span 0.42 eV, or 19% of r²SCAN+rVV10's value.", "zero_point_term_to_add_eV": {"r²SCAN+rVV10": -0.1}}, {"quantity": "adsorption energy", "definition": "The energy of the path's start less that of the reactants apart. It's negative where the gas binds, before it reacts. Only places near the reacting sites were searched.", "eV": {"r²SCAN+rVV10": -0.49, "HSE06-D3(BJ)": -0.35, "rev-vdW-DF2": -0.38, "RPBE": -0.04, "ωB97M-V": -0.45}, "agreement": "The slab's 4 methods with dispersion agree on the sign, and span 0.14 eV, or 29% of r²SCAN+rVV10's value. RPBE, without dispersion, has the same sign as r²SCAN+rVV10.", "zero_point_term_to_add_eV": {"r²SCAN+rVV10": 0.08}}, {"quantity": "reaction energy", "definition": "The energy of the path's end less that of the reactants apart. It's negative where the step releases energy. The product is the minimum in which this path ends, and may not be the lowest.", "eV": {"r²SCAN+rVV10": -1.69, "HSE06-D3(BJ)": -1.4, "rev-vdW-DF2": -1.44, "RPBE": -0.85, "ωB97M-V": -1.74}, "agreement": "The slab's 4 methods with dispersion agree on the sign, and span 0.34 eV, or 20% of r²SCAN+rVV10's value. RPBE, without dispersion, has the same sign as r²SCAN+rVV10.", "zero_point_term_to_add_eV": {"r²SCAN+rVV10": 0.03}}], "rate_constants": {"about": "log₁₀ of rates in s⁻¹ over one saddle at one site, by harmonic transition-state theory. Each takes its method's energies, and r²SCAN+rVV10's quantum vibrations of the atoms that the zero-point terms cover, with those under 50 cm⁻¹ raised to that. The spread is that of the methods with dispersion. It isn't the whole error, since tunnelling, other paths, anharmonic motion and the other atoms' entropy are left out. None is given where a barrier is too low for the theory, or from a molecule that the method binds by under 3kT. They haven't been checked against measurements, and aren't rates of growth or etching.", "tables": [{"of": "From the gas over saddle 2. It's for a free site and an ideal gas at 1 Torr, and holds while adsorbed molecules mostly desorb again. None is given where they would mostly fill the site.", "rates": [{"celsius": 25, "log10_per_second": {"r²SCAN+rVV10": -3.6, "HSE06-D3(BJ)": -9.6, "rev-vdW-DF2": -3.2, "RPBE": -13.8, "ωB97M-V": -5.4}, "spread_in_decades": 6.4}, {"celsius": 250, "log10_per_second": {"r²SCAN+rVV10": -0.6, "HSE06-D3(BJ)": -4.0, "rev-vdW-DF2": -0.4, "RPBE": -6.4, "ωB97M-V": -1.6}, "spread_in_decades": 3.6}, {"celsius": 600, "log10_per_second": {"r²SCAN+rVV10": 1.1, "HSE06-D3(BJ)": -0.9, "rev-vdW-DF2": 1.2, "RPBE": -2.4, "ωB97M-V": 0.5}, "spread_in_decades": 2.1}]}, {"of": "From the path's start over saddle 2. The molecule can desorb instead, so this doesn't rank gases by how readily they react.", "rates": [{"celsius": 25, "log10_per_second": {"r²SCAN+rVV10": -1.1, "HSE06-D3(BJ)": -4.7, "rev-vdW-DF2": 1.2, "RPBE": null, "ωB97M-V": -2.2}, "spread_in_decades": 5.9}, {"celsius": 250, "log10_per_second": {"r²SCAN+rVV10": 5.1, "HSE06-D3(BJ)": 3.0, "rev-vdW-DF2": 6.4, "RPBE": null, "ωB97M-V": 4.5}, "spread_in_decades": 3.4}, {"celsius": 600, "log10_per_second": {"r²SCAN+rVV10": 8.4, "HSE06-D3(BJ)": 7.2, "rev-vdW-DF2": 9.2, "RPBE": null, "ωB97M-V": 8.0}, "spread_in_decades": 2.0}]}, {"of": "Backwards from the path's end over saddle 2.", "rates": [{"celsius": 25, "log10_per_second": {"r²SCAN+rVV10": -22.0, "HSE06-D3(BJ)": -23.1, "rev-vdW-DF2": -17.5, "RPBE": -18.2, "ωB97M-V": -24.7}, "spread_in_decades": 7.2}, {"celsius": 250, "log10_per_second": {"r²SCAN+rVV10": -6.7, "HSE06-D3(BJ)": -7.3, "rev-vdW-DF2": -4.1, "RPBE": -4.5, "ωB97M-V": -8.2}, "spread_in_decades": 4.1}, {"celsius": 600, "log10_per_second": {"r²SCAN+rVV10": 1.5, "HSE06-D3(BJ)": 1.2, "rev-vdW-DF2": 3.1, "RPBE": 2.8, "ωB97M-V": 0.6}, "spread_in_decades": 2.5}]}]}, "notes": ["Where two minima follow each other on the path, the saddle between them wasn't located. They can differ in conformation or in bonding.", "No saddle was located between intermediate 1 and intermediate 2. But a chain of 29 DFT points joins them, in steps of at most 0.45 Å for an atom and 0.15 Å for a bond, and in r²SCAN+rVV10 its top lies at +0.28 eV, against +0.49 eV for saddle 2.", "A separate search over sites and conformers found no product of this equation alone that lies more than 0.05 eV below this path's."], "states": {"about": "All of these are r²SCAN+rVV10's, unless a key names another method. An atom's number is its place in the cell, and a bonded neighbour is any atom within about 1.3 times the sum of the covalent radii, which at a saddle can be a mere contact. Energies count from the surface before the step, with any arriving gas far away. An imaginary wavenumber is from DFT's curvature along a direction that the optimiser's model gave, so its size is a lower limit. Stiff vibrations are the harmonic ones above 1300 cm⁻¹, of the atoms around the reacting bonds alone. Bader's charges are left out where their basins were doubtful, and on a slab with covalent bonds between like atoms, where their signs can mislead. Löwdin's are on another scale, and are too positive by the electrons that their orbitals miss, as their mean shows. A slab's gap and edges are those of the whole thin slab at its k-points, surface states and underside included, so they aren't the material's own. Those points omit Γ, so they can overstate even the slab's gap, and serve only to compare states. Where a molecule has no bound empty level, its LUMO is a state of its box. The dipole is the whole cell's, and is positive where its positive end is on top.", "in_order": [{"state": "the surface before the step", "is": "a minimum", "lengths_Å": {"Si49–Ge52": 2.46}, "bonded_neighbours_Å": {"Si49": "F73 1.60, Ge48 2.38, Ge41 2.38, Ge52 2.46", "Ge52": "F76 1.75, Si44 2.40, Si43 2.40, Si49 2.46"}, "loewdin_charges_e": {"Si49": 0.78, "Ge52": 0.53, "mean of all atoms": 0.04}, "gap_eV": {"r²SCAN+rVV10": 1.44, "HSE06-D3(BJ)": 1.88}, "band_edges_from_the_vacuum_eV": {"r²SCAN+rVV10": {"highest_filled": -6.8, "lowest_empty": -5.36}, "HSE06-D3(BJ)": {"highest_filled": -7.17, "lowest_empty": -5.29}}, "dipole_e_Å": -1.08}, {"state": "the arriving gas", "is": "a molecule of HF", "lengths_Å": {"F81–H82": 0.92}, "stiff_vibrations_per_cm": [4095], "bonded_neighbours_Å": {"F81": "H82 0.92", "H82": "F81 0.92"}, "loewdin_charges_e": {"F81": -0.46, "H82": 0.53, "mean of all atoms": 0.04}, "homo_lumo_gap_eV": {"r²SCAN+rVV10": 9.73, "HSE06-D3(BJ)": 10.74}}, {"state": "the path's start", "is": "a minimum", "energy_eV": -0.49, "lengths_Å": {"Si49–F81": 3.11, "Ge52–H82": 2.66, "F81–H82": 0.94, "Si49–Ge52": 2.45}, "stiff_vibrations_per_cm": [3640], "bonded_neighbours_Å": {"Si49": "F73 1.59, Ge41 2.37, Ge48 2.38, Ge52 2.45", "Ge52": "F76 1.79, Si44 2.39, Si43 2.39, Si49 2.45", "F81": "H82 0.94", "H82": "F81 0.94"}, "loewdin_charges_e": {"Si49": 0.79, "Ge52": 0.47, "F81": -0.45, "H82": 0.49, "mean of all atoms": 0.04}, "gap_eV": {"r²SCAN+rVV10": 1.46, "HSE06-D3(BJ)": 1.9}, "dipole_e_Å": -1.01}, {"state": "saddle 1", "is": "a saddle", "energy_eV": 0.1, "lengths_Å": {"Si49–F81": 2.04, "Ge52–H82": 2.37, "F81–H82": 1.02, "Si49–Ge52": 2.56}, "angles_deg": {"H82–F81–Si49": 110, "Ge52–Si49–F81": 77, "F81–H82–Ge52": 110, "Si49–Ge52–H82": 63}, "imaginary_wavenumber_per_cm": 133, "stiff_vibrations_per_cm": [2247], "bonded_neighbours_Å": {"Si49": "F73 1.62, F81 2.04, Ge48 2.39, Ge41 2.39, Ge52 2.56", "Ge52": "F76 1.87, Si44 2.39, Si43 2.39, Si49 2.56", "F81": "H82 1.02, Si49 2.04", "H82": "F81 1.02"}, "loewdin_charges_e": {"Si49": 0.91, "Ge52": 0.37, "F81": -0.39, "H82": 0.47, "mean of all atoms": 0.04}, "gap_eV": {"r²SCAN+rVV10": 1.43, "HSE06-D3(BJ)": 1.87}, "dipole_e_Å": -0.87}, {"state": "intermediate 1", "is": "a minimum", "energy_eV": -0.25, "lengths_Å": {"Si49–F81": 1.64, "Ge52–H82": 2.56, "F81–H82": 1.71, "Si49–Ge52": 2.84}, "other_bonds_since_the_reactants": "F76–H82 formed"}, {"state": "intermediate 2", "is": "a minimum", "energy_eV": -0.35, "lengths_Å": {"Si49–F81": 1.6, "Ge52–H82": 3.05, "F81–H82": 5.65, "Si49–Ge52": 3.76}, "other_bonds_since_the_reactants": "F76–H82 formed"}, {"state": "saddle 2", "is": "a saddle", "energy_eV": 0.49, "lengths_Å": {"Si49–F81": 1.63, "Ge52–H82": 1.66, "F81–H82": 3.59, "Si49–Ge52": 3.71}, "angles_deg": {"H82–F81–Si49": 155, "Ge52–Si49–F81": 29, "F81–H82–Ge52": 34, "Si49–Ge52–H82": 142}, "imaginary_wavenumber_per_cm": 1226, "stiff_vibrations_per_cm": [1688], "bonded_neighbours_Å": {"Si49": "F73 1.59, F81 1.63, Ge48 2.36, Ge41 2.36", "Ge52": "H82 1.66, F76 2.21, Si43 2.42, Si44 2.42", "F81": "Si49 1.63", "H82": "F76 1.26, Ge52 1.66"}, "loewdin_charges_e": {"Si49": 1.26, "Ge52": 0.3, "F81": -0.44, "H82": 0.27, "mean of all atoms": 0.04}, "gap_eV": {"r²SCAN+rVV10": 1.46, "HSE06-D3(BJ)": 1.91}, "dipole_e_Å": -0.85, "other_bonds_since_the_reactants": "F76–H82 formed"}, {"state": "the path's end", "is": "a minimum", "energy_eV": -1.69, "lengths_Å": {"Si49–F81": 1.6, "Ge52–H82": 1.52, "F81–H82": 2.45, "Si49–Ge52": 4.05}, "stiff_vibrations_per_cm": [2159], "bonded_neighbours_Å": {"Si49": "F73 1.59, F81 1.60, Ge41 2.36, Ge48 2.36", "Ge52": "H82 1.52, F76 1.78, Si44 2.39, Si43 2.39", "F81": "Si49 1.60", "H82": "Ge52 1.52"}, "loewdin_charges_e": {"Si49": 1.29, "Ge52": 0.63, "F81": -0.46, "H82": 0.01, "mean of all atoms": 0.04}, "gap_eV": {"r²SCAN+rVV10": 1.46, "HSE06-D3(BJ)": 1.91}, "dipole_e_Å": -0.88}]}, "structures": {"about": "Positions in Å of the reacting groups and the atoms that hold them, with the vacuum along +z. The minima and saddles are r²SCAN+rVV10's. The slab is periodic in its plane, so two bonded atoms may be printed a cell apart.", "the path's start": "Ge41 4.14 6.77 13.75; Si43 3.99 1.37 13.73; Si44 6.80 4.16 13.73; Ge48 1.38 4.01 13.80; Si49 3.20 4.98 15.00; Ge52 4.93 3.24 14.89; F73 2.87 5.44 16.49; F76 5.31 2.77 16.58; F81 2.80 2.63 17.00; H82 3.73 2.58 17.17", "saddle 1": "Ge41 4.14 6.75 13.76; Si43 4.00 1.37 13.73; Si44 6.79 4.16 13.73; Ge48 1.40 4.01 13.76; Si49 3.02 5.13 15.10; Ge52 4.82 3.33 14.81; F73 2.05 6.11 15.94; F76 5.13 3.02 16.63; F81 3.50 4.63 17.02; H82 4.23 3.91 17.03", "saddle 2": "Ge41 4.15 6.81 13.73; Si43 4.01 1.41 13.73; Si44 6.74 4.14 13.73; Ge48 1.34 4.00 13.73; Si49 2.79 5.37 15.00; Ge52 5.41 2.75 15.18; F73 1.98 6.18 16.10; F76 6.96 1.19 15.45; F81 3.77 4.38 15.85; H82 6.29 1.86 16.27", "the path's end": "Ge41 4.15 6.80 13.74; Si43 4.00 1.36 13.72; Si44 6.79 4.16 13.72; Ge48 1.35 4.01 13.74; Si49 2.67 5.48 15.03; Ge52 5.54 2.62 15.06; F73 1.69 6.47 15.80; F76 6.79 1.37 15.28; F81 3.48 4.68 16.15; H82 5.19 2.96 16.50"}, "run_times": ["r²SCAN+rVV10 relaxation, with the learned potential PET-MAD choosing the steps, 7 runs (80 to 82 atoms): 29 to 191 s each on 16 vCPUs (AMD EPYC, AMD EPYC 9755, Intel Xeon).", "r²SCAN+rVV10 single point, with a search for lower electronic states, 15 runs (80 to 82 atoms): 52 to 212 s each on 16 vCPUs (AMD EPYC, AMD EPYC 9755, Intel Xeon, Intel Xeon Platinum 8488C).", "search for the step's paths with the learned potential PET-MAD and D3(BJ) (82 atoms): 2,462 s on 16 vCPUs (AMD EPYC).", "starts for a second search with the learned potential PET-MAD and D3(BJ) (82 atoms): 317 s on 8 vCPUs (AMD EPYC).", "searches for saddles and their ends with a learned potential, and not DFT (82 atoms): 98 s on one shared H100.", "single points on a second search's paths with the learned potential PET-MAD and D3(BJ) (82 atoms): 36 s on 4 vCPUs (AMD EPYC).", "r²SCAN+rVV10 relaxation of a molecule in the DFT code, with the learned potential PET-MAD choosing the steps (2 atoms): 11 s on 8 vCPUs (AMD EPYC).", "r²SCAN+rVV10 single point of a molecule in the DFT code, with a search for lower electronic states (2 atoms): 17 s on 8 vCPUs (AMD EPYC).", "r²SCAN+rVV10 search for saddles and their ends in the DFT code, with the learned potential PET-MAD choosing the steps (82 atoms): 523 s on 16 vCPUs (Intel Xeon).", "search for the lowest product with the learned potential PET-MAD and D3(BJ) (82 atoms): 188 s on 16 vCPUs (AMD EPYC).", "first guesses at the step's saddles with the learned potential PET-MAD and D3(BJ) (82 atoms): 245 s on 16 vCPUs (AMD EPYC).", "relaxations with a learned potential, and not DFT (82 atoms): 39 s on one shared H100.", "checks of the proposed structures with the learned potential PET-MAD and D3(BJ) (82 atoms): 10 s on 8 vCPUs (Intel Xeon).", "rev-vdW-DF2 single point of a molecule in the DFT code, with a search for lower electronic states (2 atoms): 9 s on 8 vCPUs (AMD EPYC).", "RPBE single point of a molecule in the DFT code, with a search for lower electronic states (2 atoms): 6 s on 8 vCPUs (AMD EPYC).", "HSE06-D3(BJ) single point of a molecule in the DFT code, with a search for lower electronic states (2 atoms): 12 s on 8 vCPUs (AMD EPYC).", "ωB97M-V single point of a molecule in the DFT code, with a search for lower electronic states (2 atoms): 30 s on 8 vCPUs (AMD EPYC).", "rev-vdW-DF2 single point, with a search for lower electronic states (80 atoms): 92 s on 16 vCPUs (Intel Xeon).", "RPBE single point, with a search for lower electronic states (80 atoms): 36 s on 16 vCPUs (AMD EPYC).", "HSE06-D3(BJ) single point, with a search for lower electronic states (80 atoms): 26 s on one H200.", "ωB97M-V single point, with a search for lower electronic states (80 atoms): 36 s on one H200.", "rev-vdW-DF2 single points on 3 structures in the DFT code, with a search for lower electronic states (82 atoms): 267 s on 16 vCPUs (Intel Xeon).", "RPBE single points on 3 structures in the DFT code, with a search for lower electronic states (82 atoms): 156 s on 16 vCPUs (AMD EPYC).", "HSE06-D3(BJ) single points on 3 structures in the DFT code, with a search for lower electronic states (82 atoms): 44 s on one H200.", "ωB97M-V single points on 3 structures in the DFT code, with a search for lower electronic states (82 atoms): 104 s on one H200.", "r²SCAN+rVV10 force constants by finite differences in the DFT code, 7 runs (80 to 82 atoms): 338 to 1,085 s each on 16 vCPUs (AMD EPYC, AMD EPYC 9755, Intel Xeon 6975P-C).", "r²SCAN+rVV10 force constants by finite differences in the DFT code (2 atoms): 25 s on 8 vCPUs (AMD EPYC).", "r²SCAN+rVV10 search for a saddle and its ends in the DFT code, with the learned potential PET-MAD choosing the steps, 2 runs (82 atoms): 487 to 684 s each on 16 vCPUs (AMD EPYC 9755).", "r²SCAN+rVV10 chain of points between two minima in the DFT code, with the learned potential PET-MAD choosing the steps (82 atoms): 745 s on 16 vCPUs (AMD EPYC 9755).", "rev-vdW-DF2 single points on 4 structures in the DFT code, with a search for lower electronic states (82 atoms): 338 s on 16 vCPUs (AMD EPYC 9755).", "RPBE single points on 4 structures in the DFT code, with a search for lower electronic states (82 atoms): 269 s on 16 vCPUs (Intel Xeon 6975P-C).", "HSE06-D3(BJ) single points on 4 structures in the DFT code, with a search for lower electronic states (82 atoms): 62 s on one H100.", "ωB97M-V single points on 4 structures in the DFT code, with a search for lower electronic states (82 atoms): 154 s on one H100."]}